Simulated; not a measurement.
{"material": "AgMg(110) on WSi₂(110) (molybdenum disilicide structure)", "family": "metal films on silicides and a germanide", "design": {"metal": "AgMg(110)", "substrate": "WSi2(110)"}, "interface": "AgMg(110) on WSi₂(110) (molybdenum disilicide structure)", "metal_structure": "caesium chloride", "model": "A clean film on a clean face, at 0 K. It is strained to a common cell with at least six of its atoms to a layer, and never to a smaller one or a multiple of that, even where the two lattices match, so it usually meets the face at many different sites. The work of adhesion is the work to part them, or twice the metal's surface energy if that is less. The contact angle follows from it by the Young–Dupré equation.", "method": "r²SCAN+rVV10 with PAW at 450 eV, in the DFT code. The learned potential PET-MAD searched for the face's reconstruction and the film's placing, and DFT relaxed the lowest that it found, with the ceramic's lower half held and the film's outer layers rigid. There is no dipole correction. Each material's crystal and surface energy, and an insulator's band edges, were calculated once beforehand, and aren't among this design's timed runs.", "check_against_measurements": {"summary": "No measurement of wetting was found for these crystals, so the values are unchecked. On insulating oxides and halides, the same method's changes were 0.73 J/m² off, against 0.84 for predicting none.", "properties": {}}, "warnings": ["The film is perfectly ordered, and none of its elements is let gather at a face. Its contact angle is only formal."], "work_of_adhesion_J_per_m2": 2.18, "work_to_part_J_per_m2": 2.25, "work_to_part_before_sides_relax_J_per_m2": 2.35, "work_to_part_by_PET_MAD_J_per_m2": 2.15, "contact_angle_degrees": 0, "metal_surface_energy_J_per_m2": 1.09, "ceramic_surface_energy_mean_of_both_faces_J_per_m2": 2.69, "first_layer_above_highest_ceramic_atom_angstrom": 2.34, "first_layer_to_nearest_ceramic_atom": {"Ag–W": {"least_angstrom": 2.88, "mean_angstrom": 3.02}, "Ag–Si": {"least_angstrom": 2.63, "mean_angstrom": 2.74}, "Mg–W": {"least_angstrom": 2.81, "mean_angstrom": 2.95}, "Mg–Si": {"least_angstrom": 2.73, "mean_angstrom": 2.77}}, "in_the_top_angstrom_of_a_cell_of_the_bare_face": "2 Si and 1 W", "area_angstrom2": 106.0, "film_principal_strains": [0.0162, -0.025], "angle_as_laid_between_film_shortest_in_plane_bond_and_face_shortest_repeat_degrees": 23.4, "k_mesh": [6, 1, 1], "crystals": ["WSi₂ is indexed in I4/mmm, with a = 3.205 Å, c = 7.796 Å, as DFT relaxed it. It started from the Crystallography Open Database's entry 1532195, which PET-MAD relaxed first.", "AgMg is indexed in Pm-3m, with a = 3.288 Å, as DFT relaxed it. It started from the Crystallography Open Database's entry 1509456, which PET-MAD relaxed first."], "structure_relaxed_by_PET_MAD": {"cell_angstrom": [[-2.279, 3.919, 0.0], [-20.217, -11.756, 0.0], [0.0, 0.0, 27.267]], "elements": ["W", "W", "W", "W", "W", "W", "Si", "Si", "Si", "Si", "Si", "Si", "Si", "Si", "Si", "Si", "Si", "Si", "W", "W", "W", "W", "W", "W", "Si", "Si", "Si", "Si", "Si", "Si", "Si", "Si", "Si", "Si", "Si", "Si", "W", "W", "W", "W", "W", "W", "Si", "Si", "Si", "Si", "Si", "Si", "Si", "Si", "Si", "Si", "Si", "Si", "W", "W", "W", "W", "W", "W", "Si", "Si", "Si", "Si", "Si", "Si", "Si", "Si", "Si", "Si", "Si", "Si", "Mg", "Mg", "Mg", "Mg", "Mg", "Mg", "Mg", "Ag", "Ag", "Ag", "Ag", "Ag", "Ag", "Ag", "Mg", "Mg", "Mg", "Mg", "Mg", "Mg", "Mg", "Ag", "Ag", "Ag", "Ag", "Ag", "Ag", "Ag", "Mg", "Mg", "Mg", "Mg", "Mg", "Mg", "Mg", "Ag", "Ag", "Ag", "Ag", "Ag", "Ag", "Ag", "Mg", "Mg", "Mg", "Mg", "Mg", "Mg", "Mg", "Ag", "Ag", "Ag", "Ag", "Ag", "Ag", "Ag"], "positions_angstrom": [[-14.617, -5.879, 5.678], [-12.387, -1.961, 5.678], [-7.878, -1.961, 5.678], [-5.648, 1.958, 5.678], [-1.139, 1.958, 5.678], [-19.126, -5.879, 5.678], [-12.336, -4.553, 5.501], [-10.106, -0.634, 5.501], [-5.597, -0.634, 5.501], [-3.366, 3.285, 5.501], [-19.075, -8.472, 5.501], [-16.844, -4.553, 5.501], [-16.899, -7.206, 5.5], [-14.669, -3.287, 5.5], [-10.16, -3.287, 5.5], [-7.93, 0.632, 5.5], [-3.421, 0.632, 5.5], [-21.408, -7.206, 5.5], [-17.987, -7.838, 7.82], [-13.478, -7.838, 7.82], [-11.248, -3.919, 7.82], [-6.739, -3.919, 7.82], [-4.509, -0.0, 7.82], [0.0, 0.0, 7.82], [-15.731, -6.526, 7.82], [-11.222, -6.526, 7.82], [-8.992, -2.607, 7.82], [-4.483, -2.607, 7.82], [-2.253, 1.312, 7.82], [-17.961, -10.444, 7.82], [-13.504, -5.231, 7.82], [-8.995, -5.231, 7.82], [-6.765, -1.312, 7.82], [-2.256, -1.312, 7.82], [-20.243, -9.15, 7.82], [-15.734, -9.15, 7.82], [-14.616, -5.881, 10.059], [-10.103, -5.888, 10.052], [-7.882, -1.948, 10.05], [-3.37, -1.956, 10.058], [-1.134, 1.949, 10.056], [-16.854, -9.785, 10.057], [-12.364, -4.584, 10.087], [-7.857, -4.562, 10.072], [-5.622, -0.645, 10.075], [-1.108, -0.657, 10.069], [-19.109, -8.483, 10.071], [-14.602, -8.49, 10.085], [-16.879, -7.184, 10.072], [-12.364, -7.197, 10.078], [-10.127, -3.279, 10.073], [-5.622, -3.258, 10.087], [-3.384, 0.649, 10.088], [-19.093, -11.112, 10.073], [-18.011, -7.806, 12.268], [-15.752, -3.932, 12.28], [-11.222, -3.951, 12.277], [-9.04, 0.03, 12.277], [-4.513, 0.006, 12.281], [-2.254, 3.884, 12.268], [-15.748, -6.539, 12.305], [-13.473, -2.658, 12.313], [-9.006, -2.559, 12.32], [-6.749, 1.319, 12.4], [-2.222, 1.269, 12.403], [-20.267, -6.49, 12.34], [-13.512, -5.244, 12.406], [-11.256, -1.362, 12.324], [-6.791, -1.265, 12.308], [-4.515, 2.613, 12.305], [-20.215, -9.186, 12.332], [-18.043, -5.189, 12.396], [-8.336, 1.629, 14.749], [-11.261, 0.01, 14.7], [-14.182, -1.603, 14.758], [-16.967, -3.3, 14.802], [-19.856, -5.031, 14.798], [-22.876, -6.71, 14.798], [-25.763, -8.426, 14.8], [-8.627, -1.111, 14.928], [-11.621, -2.784, 14.919], [-14.489, -4.407, 14.965], [-17.215, -6.133, 14.776], [-20.229, -7.833, 14.704], [-23.234, -9.522, 14.788], [-25.962, -11.236, 14.964], [-7.231, -0.286, 17.187], [-10.118, -1.954, 17.156], [-13.0, -3.62, 17.189], [-15.905, -5.31, 17.176], [-18.779, -6.994, 17.096], [-21.668, -8.667, 17.1], [-24.546, -10.352, 17.18], [-9.847, 0.866, 17.042], [-12.666, -0.852, 17.042], [-15.585, -2.468, 17.087], [-18.464, -4.193, 17.052], [-21.364, -5.871, 17.031], [-24.268, -7.551, 17.054], [-27.146, -9.276, 17.084], [-8.366, 1.684, 19.442], [-11.254, 0.004, 19.442], [-14.143, -1.676, 19.442], [-17.031, -3.355, 19.442], [-19.919, -5.034, 19.442], [-22.807, -6.714, 19.442], [-25.695, -8.393, 19.442], [-8.671, -1.116, 19.442], [-11.559, -2.795, 19.442], [-14.447, -4.474, 19.442], [-17.336, -6.154, 19.442], [-20.224, -7.834, 19.442], [-23.112, -9.513, 19.442], [-26.0, -11.192, 19.442], [-7.227, -0.276, 21.767], [-10.115, -1.955, 21.767], [-13.003, -3.635, 21.767], [-15.891, -5.314, 21.767], [-18.78, -6.994, 21.767], [-21.668, -8.673, 21.767], [-24.556, -10.353, 21.767], [-9.81, 0.844, 21.767], [-12.699, -0.836, 21.767], [-15.587, -2.515, 21.767], [-18.475, -4.195, 21.767], [-21.363, -5.874, 21.767], [-24.251, -7.554, 21.767], [-27.139, -9.233, 21.767]]}, "structure_relaxed_by_DFT": {"cell_angstrom": [[-2.279, 3.919, 0.0], [-20.217, -11.756, 0.0], [0.0, 0.0, 27.267]], "elements": ["W", "W", "W", "W", "W", "W", "Si", "Si", "Si", "Si", "Si", "Si", "Si", "Si", "Si", "Si", "Si", "Si", "W", "W", "W", "W", "W", "W", "Si", "Si", "Si", "Si", "Si", "Si", "Si", "Si", "Si", "Si", "Si", "Si", "W", "W", "W", "W", "W", "W", "Si", "Si", "Si", "Si", "Si", "Si", "Si", "Si", "Si", "Si", "Si", "Si", "W", "W", "W", "W", "W", "W", "Si", "Si", "Si", "Si", "Si", "Si", "Si", "Si", "Si", "Si", "Si", "Si", "Mg", "Mg", "Mg", "Mg", "Mg", "Mg", "Mg", "Ag", "Ag", "Ag", "Ag", "Ag", "Ag", "Ag", "Mg", "Mg", "Mg", "Mg", "Mg", "Mg", "Mg", "Ag", "Ag", "Ag", "Ag", "Ag", "Ag", "Ag", "Mg", "Mg", "Mg", "Mg", "Mg", "Mg", "Mg", "Ag", "Ag", "Ag", "Ag", "Ag", "Ag", "Ag", "Mg", "Mg", "Mg", "Mg", "Mg", "Mg", "Mg", "Ag", "Ag", "Ag", "Ag", "Ag", "Ag", "Ag"], "positions_angstrom": [[-14.617, -5.879, 5.678], [-12.387, -1.961, 5.678], [-7.878, -1.961, 5.678], [-5.648, 1.958, 5.678], [-1.139, 1.958, 5.678], [-19.126, -5.879, 5.678], [-12.336, -4.553, 5.501], [-10.106, -0.634, 5.501], [-5.597, -0.634, 5.501], [-3.366, 3.285, 5.501], [-19.075, -8.472, 5.501], [-16.844, -4.553, 5.501], [-16.899, -7.206, 5.5], [-14.669, -3.287, 5.5], [-10.16, -3.287, 5.5], [-7.93, 0.632, 5.5], [-3.421, 0.632, 5.5], [-21.408, -7.206, 5.5], [-17.987, -7.838, 7.82], [-13.478, -7.838, 7.82], [-11.248, -3.919, 7.82], [-6.739, -3.919, 7.82], [-4.509, 0.0, 7.82], [0.0, 0.0, 7.82], [-15.731, -6.526, 7.82], [-11.222, -6.526, 7.82], [-8.992, -2.607, 7.82], [-4.483, -2.607, 7.82], [-2.253, 1.312, 7.82], [-17.961, -10.444, 7.82], [-13.504, -5.231, 7.82], [-8.995, -5.231, 7.82], [-6.765, -1.312, 7.82], [-2.256, -1.312, 7.82], [-20.243, -9.15, 7.82], [-15.734, -9.15, 7.82], [-14.613, -5.885, 10.068], [-10.099, -5.896, 10.065], [-7.888, -1.942, 10.065], [-3.373, -1.954, 10.068], [-1.131, 1.945, 10.06], [-16.855, -9.783, 10.06], [-12.366, -4.595, 10.114], [-7.867, -4.559, 10.1], [-5.631, -0.642, 10.103], [-1.113, -0.662, 10.098], [-19.118, -8.484, 10.097], [-14.609, -8.493, 10.108], [-16.873, -7.175, 10.098], [-12.355, -7.197, 10.103], [-10.121, -3.278, 10.099], [-5.621, -3.244, 10.113], [-3.377, 0.654, 10.109], [-19.086, -11.11, 10.097], [-18.016, -7.806, 12.264], [-15.76, -3.932, 12.276], [-11.212, -3.976, 12.274], [-9.054, 0.058, 12.274], [-4.504, 0.008, 12.276], [-2.249, 3.887, 12.265], [-15.744, -6.539, 12.349], [-13.461, -2.686, 12.353], [-9.014, -2.528, 12.359], [-6.735, 1.339, 12.444], [-2.199, 1.26, 12.43], [-20.268, -6.469, 12.372], [-13.526, -5.264, 12.448], [-11.254, -1.39, 12.364], [-6.807, -1.233, 12.352], [-4.518, 2.614, 12.348], [-20.214, -9.205, 12.37], [-18.067, -5.178, 12.425], [-8.329, 1.619, 14.752], [-11.256, 0.006, 14.71], [-14.185, -1.599, 14.756], [-16.97, -3.3, 14.802], [-19.848, -5.049, 14.789], [-22.887, -6.695, 14.79], [-25.762, -8.432, 14.801], [-8.601, -1.163, 14.844], [-11.635, -2.741, 14.845], [-14.458, -4.406, 14.898], [-17.219, -6.129, 14.728], [-20.23, -7.833, 14.65], [-23.235, -9.526, 14.739], [-25.994, -11.245, 14.9], [-7.236, -0.291, 17.129], [-10.117, -1.952, 17.086], [-12.999, -3.613, 17.13], [-15.903, -5.309, 17.11], [-18.781, -6.992, 17.024], [-21.671, -8.667, 17.028], [-24.551, -10.351, 17.114], [-9.846, 0.866, 17.047], [-12.666, -0.85, 17.047], [-15.582, -2.464, 17.074], [-18.457, -4.187, 17.034], [-21.366, -5.871, 17.0], [-24.275, -7.554, 17.037], [-27.149, -9.278, 17.074], [-8.368, 1.686, 19.401], [-11.256, 0.006, 19.401], [-14.144, -1.673, 19.401], [-17.032, -3.353, 19.401], [-19.921, -5.032, 19.401], [-22.809, -6.712, 19.401], [-25.697, -8.391, 19.401], [-8.673, -1.113, 19.402], [-11.561, -2.793, 19.402], [-14.449, -4.472, 19.402], [-17.337, -6.152, 19.402], [-20.225, -7.831, 19.402], [-23.113, -9.511, 19.402], [-26.002, -11.19, 19.402], [-7.229, -0.274, 21.726], [-10.117, -1.953, 21.726], [-13.005, -3.633, 21.726], [-15.893, -5.312, 21.726], [-18.781, -6.992, 21.726], [-21.669, -8.671, 21.726], [-24.558, -10.35, 21.726], [-9.812, 0.846, 21.726], [-12.7, -0.834, 21.726], [-15.588, -2.513, 21.726], [-18.476, -4.192, 21.726], [-21.365, -5.872, 21.726], [-24.253, -7.551, 21.726], [-27.141, -9.231, 21.726]]}, "work_of_adhesion_is_capped": "The calculated work to part is larger than the metal's own work of cohesion, so the work of adhesion is the latter. The work to part is the interface's, and a margin of under about 0.1 J/m² doesn't settle which would break first.", "run_times": ["search of a film's placings with PET-MAD (128 atoms): 64 s on 16 vCPUs (Intel Xeon).", "r²SCAN+rVV10 relaxation of a slab, 5 runs (56 to 128 atoms): 32 to 278 s each on 16 vCPUs (AMD EPYC)."]}